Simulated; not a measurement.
{"formula": "Pd3InSn2", "space_group": "Cmcm", "property": "Bader charges", "method": {"name": "r²SCAN, with Bader's analysis of the density", "program": "our DFT code", "known_error": "In our tests on over 100 crystals, our DFT code's and VASP's mean charges of an element differed by 0.01 e in the median, and by about 0.3 e at most, in perchlorates, where our DFT code's match a calculation with all the electrons."}, "notes": ["A Bader charge is not an oxidation state: in a salt it's usually smaller, and in an alloy it also counts how the atoms share the space.", "Our own script averages the atoms' charges, and gives any maximum of the density on a bond between two like atoms of a non-metal or metalloid to those atoms.", "Electrons between the atoms, as in an electride, count as an atom's unless the density has a maximum there.", "The values leave out spin–orbit coupling."], "values": {"mean_charges_e": {"Pd": -0.64, "In": 0.66, "Sn": 0.63}, "mean_basin_volumes_Å3": {"Pd": 20.1, "In": 19.4, "Sn": 20.6}}, "structure": {"cell": {"a": 12.248, "b": 7.084, "c": 5.571}, "sites": [["Pd", "4a", 0, 0, 0], ["Pd", "8e", 0.3298, 0, 0], ["In", "4c", 0, 0.3379, 0.25], ["Sn", "8g", 0.1647, 0.8307, 0.25]], "relaxed_in": "r²SCAN", "starting_structure": "a calculated one from the Alexandria database"}, "ground_state": {"method": "r²SCAN", "program": "our DFT code", "energy_above_hull_meV_per_atom": 31, "magnetic_order": "none"}, "run_times": {"this_property": ["Our DFT code, r²SCAN single point with Bader charges (12 atoms, 360 k-points): 49 s on 4 vCPUs (AMD EPYC)."]}}